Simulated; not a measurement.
{"formula": "K3Pb2US6", "space_group": "C2/m", "property": "orbital make-up of the electronic states", "method": {"name": "r²SCAN+rVV10, with Löwdin's projections of the states", "program": "our DFT code", "known_error": "In our tests on 61 crystals, our DFT code and VASP agreed within 0.05 eV on a centre and 1 point on a share nine times in ten, but another choice of orbitals often changes a share by 10 to 60% of itself, and typically moves a centre by 0.1 eV, or by 0.3 for an early metal's d and 0.7 for a metal's p."}, "notes": ["Our DFT code projects the states on free atoms' orbitals, made orthogonal by Löwdin's method, and our own script averages over energy, so counts and shares are approximate.", "A shell's centre is the mean energy of the middle 80% of its filled states, over all its element's atoms, and its marks are the means around their 10% and 90% points. Its count includes its share of the bonds, so a formally empty shell has one too.", "Energies are from the valence-band top, and states are counted down to −12 eV, or −17 for K 3p, Pb 6s, Pb 6p, U 6d and S 3p. A shell may have gaps between its marks, so its centre is a mean and needn't be a level. Weight in a distant band can pull a mark far out, and the centre too.", "In reality the 5f states of U are much changed by spin–orbit coupling and by correlation, which are left out, so their figures are only a rough guide.", "The shares of the highest filled and the lowest empty state are means over any states that are degenerate with them. Those within 0.3 eV can differ, since a flatter band nearby can outweigh that state.", "The rest of the states lies in shells that aren't named, such as most elements' outer s, or in no orbital, as between the atoms. Most metals' empty p shells aren't projected on, so their neighbours' counts and shares take in part of that weight.", "The d shell of U is wide enough to take in part of the neighbours' states, so its weight in the filled states can be too high.", "These states are calculated without spin–orbit coupling, which would split Pb 6p.", "The remaining notes are on the crystal's structure and ground state.", "A partly filled 5f shell has several states in r²SCAN, and a calculation can end in one that is up to 0.1 eV per atom above the lowest, with another gap and another ranking of the magnetic orders.", "The ground state's moments on uranium are the spins alone, without the orbital moments that spin–orbit coupling brings. The real moments on uranium, and their order, may be quite different, or they may vanish.", "r²SCAN puts the filled 5f levels of uranium too high and the empty ones too low, so the real gap may be much wider than r²SCAN's.", "With spin–orbit coupling a gap in r²SCAN+rVV10 is usually too narrow, so it needn't be nearer the real one than the gap without.", "r²SCAN+rVV10 can choose the wrong magnetic order, or give one to a crystal that really has none."], "caution": "The crystal's structure or ground state is in some doubt; see the notes after the results.", "structure": {"cell": {"a": 7.284, "b": 12.583, "c": 7.541, "beta": 108.76}, "sites": [["K", "2a", 0, 0, 0], ["K", "4g", 0, 0.3242, 0], ["Pb", "4h", 0, 0.1654, 0.5], ["U", "2d", 0, 0.5, 0.5], ["S", "4i", 0.2715, 0, 0.7108], ["S", "8j", 0.2201, 0.3493, 0.7091]], "relaxed_in": "r²SCAN+rVV10", "starting_structure": "a calculated one from the Alexandria database"}, "values": {"filled_shells": {"K 3p": {"electrons_per_atom": 6.0, "centre_eV": -13.25, "lower_mark_eV": -13.4, "upper_mark_eV": -12.9}, "Pb 6s": {"electrons_per_atom": 1.9, "centre_eV": -6.4, "lower_mark_eV": -8.9, "upper_mark_eV": -0.6}, "Pb 6p": {"electrons_per_atom": 1.5, "centre_eV": null, "lower_mark_eV": null, "upper_mark_eV": -1.7}, "U 6d": {"electrons_per_atom": 2.6, "centre_eV": null, "lower_mark_eV": null, "upper_mark_eV": -1.0}, "U 5f": {"electrons_per_atom": 2.8, "centre_eV": -0.76, "lower_mark_eV": -1.9, "upper_mark_eV": 0.0}, "S 3p": {"electrons_per_atom": 4.7, "centre_eV": -1.83, "lower_mark_eV": -3.3, "upper_mark_eV": -0.8}}, "shares_within_0.3_eV_of_the_valence_band_top_percent": {"U 5f": 61, "S 3p": 29, "Pb 6s": 8, "U 6d": 1, "the rest": 1}, "shares_within_0.3_eV_of_the_conduction_band_bottom_percent": {"U 5f": 71, "S 3p": 22, "Pb 6p": 1, "the rest": 5}, "shares_of_the_highest_filled_state_percent": {"U 5f": 99}, "shares_of_the_lowest_empty_state_percent": {"U 5f": 76, "S 3p": 12, "the rest": 12}, "other_spins_edge_below_the_valence_band_top_eV": 0.09, "other_spins_edge_above_the_conduction_band_bottom_eV": 0.32, "top_and_bottom_have_opposite_spins": false}, "ground_state": {"method": "r²SCAN+rVV10", "program": "our DFT code", "energy_above_hull_meV_per_atom": 0, "magnetic_order": "ferromagnetic", "kind_of_order_is_decided_in_this_method": false}, "notes_on_the_results": {"notes": ["Part of Pb 6p lies far down, among the s bands, which pull its lower mark down to −11.6 eV, and can pull its centre too, which comes out at −3.71 eV, so neither is given as a value.", "Part of U 6d lies far down, among the s bands, which pull its lower mark down to −11.8 eV, and can pull its centre too, which comes out at −4.33 eV, so neither is given as a value.", "The highest energy at which K 3p holds most of the states is −13.13 eV, and the next band begins 0.45 eV above that.", "The remaining notes are on the crystal's structure and ground state.", "The magnetic order is undecided, since the lowest states are too close to rank with confidence. The spins lie 7.3 Å or more apart and hardly couple, so they would be paramagnetic at all but the lowest temperatures.", "The gap depends on the order: in r²SCAN+rVV10 and on the same k-points, another state, with opposed spins and no net moment, has a gap that is 0.08 eV wider."]}, "run_times": {"this_property": ["Our DFT code, r²SCAN+rVV10 single point with density of states (12 atoms, 4×4×4 k-mesh, 648-point k-mesh for the density of states, spin-polarised): 84 s on 16 vCPUs (Intel Xeon)."]}}